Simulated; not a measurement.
{"formula": "SrBi2B4O10", "space_group": "P-1", "property": "relaxed structure and formation energy", "method": {"name": "r²SCAN", "program": "dft", "known_error": "On oxides and halides in our tests, it missed measured formation enthalpies by 0.07 eV per atom and volumes by 1% on average. Its competing phases and elements may have used any of our builds. Put on one zero, their energies agreed within 0.13 meV per atom in nine of ten, but about one magnetic run in fifty ended in another state."}, "notes": ["A learned potential took the relaxation's first steps, and DFT finished it. No distortion of lower symmetry was looked for, except any that an order of spins or orbitals brings, so the crystal may be unstable against one.", "The values with spin–orbit coupling rest on a further run, with no atom moved. All the others leave it out. In our tests on four compounds of Pb, formation energies lay 0.12 eV per atom below measured enthalpies on average without the coupling, and 0.03 below with it.", "The hull is built from a list of measured and predicted phases of these elements, in the same method. Most of those were relaxed by a learned potential and then loosely by DFT, which in a few left the potential's cell as it was.", "Without spin–orbit coupling, which lowers free atoms of Tl, Pb, Bi and Po, the cohesive energy is too high.", "A label such as Bi1 counts that element's sites, in the structure's order.", "Our list of phases has no other structure of this formula, so none was compared.", "With spin–orbit coupling a gap in r²SCAN is usually too narrow, so it needn't be nearer the real one than the gap without."], "structure": {"cell": {"a": 6.814, "b": 6.896, "c": 9.823, "alpha": 96.16, "beta": 109.12, "gamma": 101.61}, "sites": [["Sr", "2i", 0.0344, 0.3488, 0.166], ["Bi", "2i", 0.2653, 0.8613, 0.3361], ["Bi", "2i", 0.3017, 0.4775, 0.5978], ["B", "2i", 0.1542, 0.8921, 0.6326], ["B", "2i", 0.2005, 0.1998, 0.8248], ["B", "2i", 0.3975, 0.7042, 0.073], ["B", "2i", 0.4136, 0.2498, 0.0956], ["O", "2i", 0.0595, 0.317, 0.7493], ["O", "2i", 0.0824, 0.6842, 0.6056], ["O", "2i", 0.1149, 0.985, 0.7516], ["O", "2i", 0.211, 0.6681, 0.0947], ["O", "2i", 0.2202, 0.2085, 0.982], ["O", "2i", 0.2513, 0.9941, 0.5517], ["O", "2i", 0.3553, 0.6073, 0.4142], ["O", "2i", 0.3964, 0.7269, 0.933], ["O", "2i", 0.4125, 0.2799, 0.8176], ["O", "2i", 0.4226, 0.2774, 0.2363]], "relaxed_in": "r²SCAN", "before_relaxation": {"source": "a calculated one from the Materials Project", "space_group": "P-1", "cell": {"a": 6.856, "b": 7.036, "c": 9.904, "alpha": 96.01, "beta": 108.93, "gamma": 101.63}, "sites": [["Sr", "2i", 0.0341, 0.3495, 0.1656], ["Bi", "2i", 0.2675, 0.8576, 0.3361], ["Bi", "2i", 0.304, 0.4828, 0.6007], ["B", "2i", 0.1524, 0.8903, 0.632], ["B", "2i", 0.1991, 0.1971, 0.8226], ["B", "2i", 0.3991, 0.7046, 0.0749], ["B", "2i", 0.4109, 0.2467, 0.093], ["O", "2i", 0.0616, 0.3168, 0.7488], ["O", "2i", 0.0755, 0.6853, 0.6053], ["O", "2i", 0.111, 0.9852, 0.7489], ["O", "2i", 0.2115, 0.6656, 0.0955], ["O", "2i", 0.2183, 0.204, 0.9795], ["O", "2i", 0.2579, 0.9876, 0.5537], ["O", "2i", 0.3594, 0.6032, 0.4132], ["O", "2i", 0.3981, 0.7261, 0.935], ["O", "2i", 0.4114, 0.275, 0.8147], ["O", "2i", 0.4183, 0.2723, 0.2333]]}}, "values": {"formation_energy_eV_per_atom": -2.385, "energy_above_hull_meV_per_atom": 0, "cohesive_energy_eV_per_atom": 5.89, "band_gap_eV": 4.19, "gap_is_direct": true, "least_direct_gap_eV": 4.19, "density_g_per_cm3": 5.61, "volume_Å3_per_atom": 12.34, "magnetic_order": "none", "formation_energy_with_spin_orbit_eV_per_atom": -2.33, "band_gap_with_spin_orbit_eV": 3.59, "least_direct_gap_with_spin_orbit_eV": 3.61, "dimensions_of_bonding": 3, "is_polar": false, "nearest_neighbours_Å": {"B–O": 1.34, "Bi–O": 2.11, "Sr–O": 2.53}, "neighbours": {"Sr": "9 O at 2.53 to 2.81 Å", "Bi1": "6 O (4 at 2.11 to 2.47 and 2 at 2.90 to 3.02 Å) [2 more O at 3.22 to 3.28 Å]", "Bi2": "7 O (3 at 2.20 to 2.28 and 4 at 2.56 to 2.72 Å) [2 more O at 3.25 to 3.34 Å]", "B1, B3 and B4": "3 O at 1.34 to 1.40 Å", "B2": "4 O at 1.45 to 1.50 Å", "O1 and O2": "1 B at 1.38 to 1.45 Å, 2 Bi (1 at 2.14 to 2.28 and 1 at 2.65 to 2.72 Å) and 1 Sr at 2.63 Å", "O3": "2 B at 1.40 and 1.48 Å (127° apart), 1 Sr at 2.64 Å and 1 Bi at 2.90 Å", "O4": "1 B at 1.34 Å, 1 Bi at 2.47 Å and 2 Sr at 2.53 and 2.57 Å", "O5 and O8": "2 B at 1.37 to 1.50 Å (120 to 123° apart) and 1 Sr at 2.69 to 2.72 Å", "O6": "1 B at 1.36 Å and 2 Bi at 2.26 and 3.02 Å", "O7": "3 Bi (1 at 2.11, 1 at 2.20 and 1 at 2.56 Å, the nearest two 128° apart) and 1 Sr at 2.81 Å", "O9": "2 B at 1.36 and 1.47 Å (125° apart) and 1 Bi at 2.66 Å", "O10": "1 B at 1.35 Å, 1 Bi at 2.27 Å (B–O–Bi 118°) and 1 Sr at 2.67 Å"}, "shortest_distances_of_other_pairs_Å": {"Bi–B": 2.96, "Sr–B": 3.03, "Sr–Bi": 3.54, "Bi–Bi": 3.7}, "lowest_mixture_of_other_formulas": [{"formula": "Bi4O3(BO3)2", "space_group": "P2_1/c", "share_of_atoms": 0.441, "formation_energy_eV_per_atom": -1.764, "structure_is_from": "the Materials Project"}, {"formula": "SrB4O7", "space_group": "Pmn2_1", "share_of_atoms": 0.353, "formation_energy_eV_per_atom": -2.823, "structure_is_from": "the Materials Project"}, {"formula": "SrB2O4", "space_group": "P2_1/c", "share_of_atoms": 0.206, "formation_energy_eV_per_atom": -2.923, "structure_is_by_analogy": true}], "energy_above_that_mixture_meV_per_atom": -9}, "notes_on_the_results": {"notes": ["Through its 9 O, Sr shares a face with 1 Bi, edges with 1 Sr, 3 Bi and 3 B, and corners with 2 Bi and 5 B. Through its 6 O, Bi1 shares a face with 1 Sr, edges with 1 Bi and 1 B, and corners with 2 Sr, 3 Bi (Bi–O–Bi 120 to 128°) and 4 B. Through its 7 O, Bi2 shares edges with 3 Sr, 2 Bi and 1 B, and corners with 3 Bi and 4 B. Through its 3 to 4 O, each B shares edges with 0 to 1 Sr and 0 to 2 Bi, and corners with 0 to 3 Sr, 0 to 5 Bi and 1 to 3 B (B–O–B 120 to 127°).", "The formation energy is relative to fcc Sr (ferromagnetic in r²SCAN, unlike the real metal; the moments lower that metal by about 8 meV per Sr atom), rhombohedral Bi, α-rhombohedral B and O₂ molecules.", "The SrB₂O₄ in the mixture lies 7 meV per atom below a measured form, which is in space group Pbcn (COD 2004652).", "The relaxed crystal is itself among the listed phases, one from the Materials Project, and the Materials Project or the COD lists a sample in its space group.", "No moments survive from a start with parallel spins.", "The band gap is direct, at a point near k = (0.31, 0.32, −0.09). The valence bands are as high at Γ, to within 0.01 eV. Here k is in the reciprocal axes of the conventional cell.", "Without spin–orbit coupling, a wide gap in r²SCAN of an oxide of Bi is typically within about 10% of the measured edge of absorption."]}, "run_times": {"relaxation_and_ground_state": ["The learned potential PET-MAD, first guess at the structure, which DFT may not use (34 atoms): 17 s on 4 vCPUs (AMD EPYC).", "r²SCAN single point, 2 runs (34 atoms): 15 s (24 k-points, spin-polarised) and 22 s (120 k-points) on 16 vCPUs (AMD EPYC).", "r²SCAN single point (34 atoms, 18 k-points): 16 s on 4 vCPUs (AMD EPYC).", "r²SCAN relaxation (34 atoms, 24 k-points, 7 steps): 14 s on 16 vCPUs (AMD EPYC).", "r²SCAN single point with band energies, 3 runs (34 atoms, 24 k-points): from 16 s (bands at 45 k-points) to 26 s (bands at 105 k-points) on 16 vCPUs (AMD EPYC), summing to 59 s.", "r²SCAN+SOC single point with band energies, 2 runs (34 atoms, 18 k-points): 20 s (bands at 16 k-points) and 29 s (with a search for the band edges over many further k-points) on 16 vCPUs (AMD EPYC).", "Together these used 45 vCPU-minutes."]}}